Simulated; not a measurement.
{"formula": "Y3NpPu2N6", "space_group": "C2/m", "property": "orbital make-up of the electronic states", "method": {"name": "r²SCAN, with Löwdin's projections of the states", "program": "our DFT code", "known_error": "In our tests on 61 crystals, our DFT code and VASP agreed within 0.05 eV on a centre and 1 point on a share nine times in ten, but another choice of orbitals often changes a share by 10 to 60% of itself, and typically moves a centre by 0.1 eV, or by 0.3 for an early metal's d and 0.7 for a metal's p."}, "notes": ["Our DFT code projects the states on free atoms' orbitals, made orthogonal by Löwdin's method, and our own script averages over energy, so counts and shares are approximate.", "A shell's centre is the mean energy of the middle 80% of its filled states, over all its element's atoms, and its marks are the means around their 10% and 90% points. Its count includes its share of the bonds, so a formally empty shell has one too.", "What a shell has below the lowest energy that is counted, as in the 2s bands of N, O and F, is left out, so its count can be short.", "Energies are from the Fermi level, and states are counted down to −12 eV. A shell may have gaps between its marks, so its centre is a mean and needn't be a level. Weight in a distant band can pull a mark far out, and the centre too.", "In reality the 5f states of Np and Pu are much changed by spin–orbit coupling and by correlation, which are left out, so their figures are only a rough guide.", "Densities of states are of both spins, and are converged to about 5%, except beside narrow peaks and in dips. Those at the Fermi level are averaged over about 0.1 eV, so beside a steep edge they take in its tail.", "The rest of the states lies in shells that aren't named, such as most elements' outer s, or in no orbital, as between the atoms. Most metals' empty p shells aren't projected on, so their neighbours' counts and shares take in part of that weight.", "The d shells of Y, Np and Pu are wide enough to take in part of the neighbours' states, so their weight in the filled states and at the Fermi level can be too high.", "The remaining notes are on the crystal's structure and ground state.", "A partly filled 5f shell has several states in r²SCAN, and a calculation can end in one that is up to 0.1 eV per atom above the lowest, with another gap and another ranking of the magnetic orders. In our tests, r²SCAN's volumes for metals with moments on uranium, plutonium or americium ran from 6% too small to 15% too large.", "The ground state's moments on neptunium and plutonium are the spins alone, without the orbital moments that spin–orbit coupling brings. The real moments on neptunium and plutonium, and their order, may be quite different, and in many such metals they vanish.", "DFT can miss strong correlation in the 5f bands of neptunium and plutonium, so the real states at the Fermi level may be quite different.", "r²SCAN can give a metal moments that are too large, or that the real one lacks, and can choose the wrong order."], "structure": {"cell": {"a": 6.022, "b": 10.431, "c": 6.052, "beta": 109.35}, "sites": [["Y", "2a", 0, 0, 0], ["Y", "4g", 0, 0.3319, 0], ["Np", "2d", 0, 0.5, 0.5], ["Pu", "4h", 0, 0.1665, 0.5], ["N", "4i", 0.2526, 0, 0.7484], ["N", "8j", 0.2484, 0.3348, 0.7496]], "relaxed_in": "r²SCAN", "starting_structure": "a calculated one from the Alexandria database"}, "values": {"filled_shells": {"Y 4d": {"electrons_per_atom": 1.5, "centre_eV": -2.86, "lower_mark_eV": -4.5, "upper_mark_eV": -0.6}, "Np 6d": {"electrons_per_atom": 1.8, "centre_eV": -3.24, "lower_mark_eV": -4.7, "upper_mark_eV": -0.9}, "Np 5f": {"electrons_per_atom": 3.9, "centre_eV": -1.04, "lower_mark_eV": -3.0, "upper_mark_eV": -0.4}, "Pu 6d": {"electrons_per_atom": 1.7, "centre_eV": -3.12, "lower_mark_eV": -4.7, "upper_mark_eV": -0.7}, "Pu 5f": {"electrons_per_atom": 5.1, "centre_eV": -1.23, "lower_mark_eV": -3.0, "upper_mark_eV": -0.4}, "N 2p": {"electrons_per_atom": 4.0, "centre_eV": -3.16, "lower_mark_eV": -4.4, "upper_mark_eV": -2.2}}, "states_at_the_fermi_level_per_eV_per_atom": null, "mean_states_per_eV_per_atom_in_ranges_from_the_fermi_level": {"−1.5 to 0 eV": 0.75, "−0.3 to 0 eV": 0.5, "0 to 0.3 eV": 0.3, "0 to 1.5 eV": 0.55}, "shares_at_the_fermi_level_percent": {"Pu 5f": 68, "Y 4d": 10, "Np 6d": 6, "Np 5f": 6, "Pu 6d": 5, "N 2p": 4, "the rest": 1}, "states_at_the_fermi_level_per_eV_per_atom_of_its_element": null}, "ground_state": {"method": "r²SCAN", "program": "our DFT code", "energy_above_hull_meV_per_atom": 7, "magnetic_order": "antiferromagnetic"}, "notes_on_the_results": {"notes": ["No value is given for the states at the Fermi level, since the states vary too steeply with energy there for an average to describe them.", "Within 1.5 eV of the Fermi level the density of states, per eV and atom and averaged over about 0.1 eV, is highest (1.51) at −1.00 eV. It stays above half of that from −1.18 to −0.83 eV. Within 1.5 eV of the Fermi level it is lowest (0.15) at +0.10 eV."]}, "run_times": {"this_property": ["Our DFT code, r²SCAN single point with density of states (24 atoms, 147 k-points, 1,014-point k-mesh for the density of states, spin-polarised): 4.5 min on 16 vCPUs (AMD EPYC)."]}}